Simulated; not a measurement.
{"formula": "La3AgSn3", "space_group": "C2/m", "property": "Mössbauer parameters", "of": {"nucleus": "119Sn"}, "method": {"name": "r²SCAN", "program": "dft", "known_error": "In our tests its isomer shifts missed 27 measured ones by 0.12 mm/s on average, and its splittings were typically a quarter off, and too large for tin(II)."}, "notes": ["The parameters are for atoms at rest. Velocities are for the γ ray of 23.87 keV. The splitting has the sign of eQVzz, for the excited level's tabulated quadrupole moment Q of −132 mb (Stone, IAEA, INDC(NDS)-0833, 2021). A site's number counts its element's sites in the structure's order.", "The isomer shift is against CaSnO₃ or SnO₂, from the density at the nucleus by a straight line that is fitted to the measured shifts of 27 sites. How well it ranks similar crystals hasn't been tested.", "Spin–orbit coupling is left out, which can move the gradients at and beside Sn. In our tests it moved some heavy elements' by next to nothing, and Bi's in Bi₂Se₃ by over half."], "values": {"sites": {"Sn1": {"isomer_shift_mm_per_s": 1.85, "quadrupole_splitting_mm_per_s": -1.38, "Vzz_1e21_V_per_m2": 16.4, "asymmetry": 0.3, "Vzz_axis": "at 62° to its shortest bond (to Ag)"}, "Sn2": {"isomer_shift_mm_per_s": 1.97, "quadrupole_splitting_mm_per_s": 1.31, "Vzz_1e21_V_per_m2": -15.6, "asymmetry": 0.25, "Vzz_axis": "along b"}, "Sn3": {"isomer_shift_mm_per_s": 1.9, "quadrupole_splitting_mm_per_s": -1.27, "Vzz_1e21_V_per_m2": 14.3, "asymmetry": 0.67, "Vzz_axis": "at 63° to its shortest bond (to Ag)"}}, "mean_isomer_shift_mm_per_s": 1.91}, "structure": {"cell": {"a": 11.848, "b": 4.803, "c": 15.598, "beta": 110.05}, "sites": [["La", "4i", 0.0394, 0, 0.3846], ["La", "4i", 0.0968, 0, 0.9223], ["La", "4i", 0.2432, 0, 0.2259], ["Ag", "4i", 0.2588, 0, 0.6053], ["Sn", "4i", 0.3668, 0, 0.4529], ["Sn", "4i", 0.3733, 0, 0.9239], ["Sn", "4i", 0.4679, 0, 0.7666]], "relaxed_in": "r²SCAN", "starting_structure": "a calculated one from the Alexandria database"}, "ground_state": {"method": "r²SCAN", "program": "dft", "energy_above_hull_meV_per_atom": 27, "magnetic_order": "none"}, "notes_on_the_results": {"notes": ["By Löwdin's projections, Sn1's valence shell holds 1.43 s and 3.14 p electrons, of which the p orbital along the axis of Vzz holds 0.88 electrons, and the two across it 1.13 each on average; Sn2's valence shell holds 1.38 s and 2.96 p electrons, of which the p orbital along the axis of Vzz holds 1.11 electrons, and the two across it 0.92 each on average; Sn3's valence shell holds 1.39 s and 3.09 p electrons, of which the p orbital along the axis of Vzz holds 0.88 electrons, and the two across it 1.11 each on average. These counts move charge from anions to cations, so they compare only between sites with like neighbours, and to about 0.03 electron. In our tests such counts followed large changes of a gradient, but not always those of about 10%. In a few test crystals an s electron was worth about +3.6 mm/s of shift, and a p electron −0.4."]}, "run_times": {"this_property": ["r²SCAN single point with electric field gradients, 2 runs (14 atoms): 19 s (240 k-points) and 24 s (432 k-points) on 16 vCPUs (AMD EPYC).", "r²SCAN single point (14 atoms, 240 k-points): 33 s on 16 vCPUs (AMD EPYC).", "Together these used 20 vCPU-minutes."]}}